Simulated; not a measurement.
{"formula": "BaZr(PO4)2", "space_group": "C2/m", "property": "Raman spectrum", "method": {"name": "harmonic modes at Γ, from force constants, Born charges and Raman tensors by perturbation theory in r²SCAN, with Placzek's formula for a powder's areas at 532 nm and 300 K, off resonance", "program": "Our DFT code, with our own scripts for the modes, their symmetries and their areas", "known_error": "In our tests on 40 insulators, half of 110 measured Raman lines were met within 1.4%, and nine in ten within 7%; the line of largest area was the one that is measured strongest in 8 of 10 crystals (whose spectra we took from memory), and no efficiency was set against a measured one."}, "notes": ["Strongest means of largest area. Widths aren't calculated, and a narrow line may stand taller.", "Only a few kinds of bond are examined in naming a mode's motion, so it may also stretch others.", "Wavevectors q are in the reciprocal axes of the conventional cell.", "The remaining notes are on the crystal's structure and ground state.", "The gap in r²SCAN is typically 20 to 30% too narrow, by our tests."], "caution": "Some of these results are doubtful; see the notes after them.", "values": {"lines_allowed_by_symmetry": 15, "strongest_line_cm-1": 334, "strongest_line_percent_of_area": 20, "strongest_line_efficiency_1e-9_per_cm_per_sr": 55, "total_efficiency_1e-9_per_cm_per_sr": 270, "lines": [{"frequency_cm-1": 94, "symmetry": "Bg", "area_percent_of_strongest": 15, "kinetic_energy_and_motion": "O 99%; turns PO₄ groups"}, {"frequency_cm-1": 134, "symmetry": "Ag", "area_percent_of_strongest": 49, "kinetic_energy_and_motion": "O 82%, P 18%"}, {"frequency_cm-1": 169, "symmetry": "Bg", "area_percent_of_strongest": 20, "kinetic_energy_and_motion": "O 81%, P 19%; shifts PO₄ groups"}, {"frequency_cm-1": 206, "symmetry": "Ag", "area_percent_of_strongest": 24, "kinetic_energy_and_motion": "O 74%, P 26%; shifts PO₄ groups"}, {"frequency_cm-1": 235, "symmetry": "Bg", "area_percent_of_strongest": 12, "kinetic_energy_and_motion": "O 94%; turns PO₄ groups"}, {"frequency_cm-1": 334, "symmetry": "Ag", "area_percent_of_strongest": 100, "kinetic_energy_and_motion": "O 78%, P 22%"}, {"frequency_cm-1": 410, "symmetry": "Ag", "area_percent_of_strongest": 10, "kinetic_energy_and_motion": "O 100%; bends PO₄ groups"}, {"frequency_cm-1": 448, "symmetry": "Bg", "area_percent_of_strongest": 36, "kinetic_energy_and_motion": "O 100%; bends PO₄ groups"}, {"frequency_cm-1": 542, "symmetry": "Ag", "area_percent_of_strongest": 11, "kinetic_energy_and_motion": "O 71%, P 29%; bends PO₄ groups"}, {"frequency_cm-1": 576, "symmetry": "Bg", "area_percent_of_strongest": 4, "kinetic_energy_and_motion": "O 62%, P 38%; bends PO₄ groups"}, {"frequency_cm-1": 638, "symmetry": "Ag", "area_percent_of_strongest": 6, "kinetic_energy_and_motion": "O 75%, P 25%; bends PO₄ groups"}, {"frequency_cm-1": 966, "symmetry": "Bg", "area_percent_of_strongest": 56, "kinetic_energy_and_motion": "O 63%, P 37%; stretches P–O antisymmetrically"}, {"frequency_cm-1": 987, "symmetry": "Ag", "area_percent_of_strongest": 70, "kinetic_energy_and_motion": "O 71%, P 29%; stretches P–O antisymmetrically"}, {"frequency_cm-1": 1042, "symmetry": "Ag", "area_percent_of_strongest": 40, "kinetic_energy_and_motion": "O 92%; stretches P–O"}, {"frequency_cm-1": 1191, "symmetry": "Ag", "area_percent_of_strongest": 42, "kinetic_energy_and_motion": "O 58%, P 42%; stretches P–O antisymmetrically"}], "optical_modes_by_where_symmetry_allows_them": {"Raman": "9Ag + 6Bg", "infrared": "7Au + 11Bu"}, "mean_electronic_permittivity": 2.89}, "structure": {"cell": {"a": 8.564, "b": 5.334, "c": 7.911, "beta": 93.41}, "sites": [["Ba", "2a", 0, 0, 0], ["Zr", "2c", 0, 0, 0.5], ["P", "4i", 0.3638, 0, 0.7209], ["O", "4i", 0.2287, 0, 0.5846], ["O", "4i", 0.3125, 0, 0.9003], ["O", "8j", 0.0351, 0.2645, 0.3093]], "relaxed_in": "r²SCAN", "starting_structure": "a calculated one from the Materials Project"}, "ground_state": {"method": "r²SCAN", "program": "our DFT code", "energy_above_hull_meV_per_atom": 0, "magnetic_order": "none"}, "repeats": [{"of": "the Raman spectrum", "report": ["The force constants were calculated again, by displacements in VASP with r²SCAN, on the first calculation's structure, with no atom relaxed again. The highest mode lies at 1189 cm⁻¹. The line at 334 cm⁻¹ moves to 334. Both programs then gave strengths in PBEsol, VASP from the permittivity with the atoms moved along a mode, and VASP's is 0.99 times our DFT code's for the line at 334 cm⁻¹. With the new frequencies, the strongest line is then at 334 cm⁻¹, and has an efficiency of 54.8 × 10⁻⁹ per cm and steradian. VASP repeated the strength of one line alone, and any other line keeps the first calculation's, at its new frequency. Each line's motion is the first calculation's, so a different mixing of the modes of one symmetry would go unseen. A repeated strength is our DFT code's in r²SCAN, scaled by the two programs' ratio in PBEsol, so an error that our DFT code makes only in r²SCAN would go unseen.", "A value that rests on strengths which weren't repeated (here the scattering efficiency of all the Raman lines above 50 cm⁻¹, longitudinal ones aside; the share of the strongest Raman line in the spectrum's area) isn't checked by this."], "run_times": {"this_calculation": ["Our DFT code, PBEsol DFPT Raman tensors and χ⁽²⁾ with their ground state (12 atoms, 18 k-points, 48-point k-mesh for the density and further k-points of its own for the field's response): 28 s on 16 vCPUs (AMD EPYC)."]}}], "notes_on_the_results": {"notes": ["The line at 987 cm⁻¹ is 70% as strong as the strongest, so the calculation's error could make them change places.", "In the vibration at 334 cm⁻¹, with the largest move of an atom taken as 0.1 Å, the first-order changes of length include 0.00 to +0.02 Å for P–O (1.51 to 1.55 Å long, and changing most at 1.53), +0.05 Å for Zr–O (2.03 to 2.10 Å long) and −0.08 to +0.03 Å for Ba–O (2.82 to 3.19 Å long, and changing most at 2.82).", "For the three strongest lines, the sites with at least 15% of the kinetic energy are: O3 (55%), P (22%) and O2 (16%) in the Ag line at 334 cm⁻¹; O3 (59%) and P (29%) in the Ag line at 987 cm⁻¹; O3 (63%) and P (37%) in the Bg line at 966 cm⁻¹. An element's sites are numbered in the structure's order.", "Its harmonic spectrum, by frozen waves, has a mode of 36i cm⁻¹ at q = (1, 0, 1/2), so the crystal may distort at 0 K, and all of this is for the undistorted structure."]}, "run_times": {"this_property": ["Our DFT code, r²SCAN DFPT Γ-point phonons, permittivity and Born charges with their ground state (12 atoms, 48 k-points, further k-points of its own for the field's response): 20 s on 16 vCPUs (AMD EPYC).", "Our DFT code, r²SCAN DFPT Raman tensors and χ⁽²⁾ with their ground state (12 atoms, 18 k-points, 48-point k-mesh for the density and further k-points of its own for the field's response): 24 s on 16 vCPUs (AMD EPYC).", "Together these used 12 vCPU-minutes."]}}